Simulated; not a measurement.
{"formula": "CsErZnSe3", "space_group": "Cmcm", "property": "relaxed structure and ground state", "method": {"name": "HSEsol", "program": "our DFT code", "in_general": "The crystal is relaxed with density functional theory in our DFT code, a plane-wave PAW code, using HSEsol, a hybrid of PBEsol with a quarter of exact exchange at short range, with spin. DFT starts from a learned potential's guess (PET-MAD or PET-OMat) where that lies near the starting structure, and from the starting structure too where the guess goes far. A few collinear magnetic orders are tried wherever a moment survives, and the relaxation keeps the starting symmetry unless such an order lowers it. All this is at 0 K, for perfectly ordered crystals, without zero-point energy, spin–orbit coupling, a Hubbard U or long-range dispersion forces. Here r²SCAN relaxes each crystal first and searches its magnetic orders. HSEsol then relaxes it again on a coarser k-mesh, and its energy is corrected to the usual mesh by the change that r²SCAN shows between the two. In HSE06, where we tested it, that leaves an error of about 2 meV per atom in an insulator, and up to 20 in a metal. Where both functionals give a crystal no moments and a gap of over 0.15 eV, and r²SCAN shows that the coarser mesh displaces its structure, that is corrected in the same way.", "caveats": ["Holding 4f in the core can leave false steps in formation energy against La and Lu, which keep it in the valence. We haven't measured them in HSEsol. A frozen 4f shell overstates the lanthanides' contraction. In our r²SCAN tests against measured cells, insulators' volumes were typically 2% too large with Pr or Nd and 1 to 2% too small with Dy to Tm, against 0.5% too large with Y, La or Lu.", "HSEsol keeps HSE06's screening length, which HSE06's authors chose partly by its agreement with 13 solids' measured band gaps, and this crystal may have been among them.", "Our PAW files hold the 4f electrons of Er in the core, as those of a trivalent ion, so its 4f moments and levels are left out unless a method treats that shell by name."]}, "notes": ["Er is calculated as trivalent, with its 4f electrons held in the core, so their moment and levels are left out. Its PAW file is pslibrary's, regenerated by Quantum ESPRESSO 7.5's atomic code with an added f projector that was set by agreement with VASP.", "Holding 4f in the core can leave false steps in formation energy against La and Lu, which keep it in the valence. We haven't measured them in HSEsol. A frozen 4f shell overstates the lanthanides' contraction. In our r²SCAN tests against measured cells, insulators' volumes were typically 2% too large with Pr or Nd and 1 to 2% too small with Dy to Tm, against 0.5% too large with Y, La or Lu."], "values": {"volume_Å3_per_atom": 28.97, "density_g_per_cm3": 5.76, "band_gap_eV": 2.97, "least_direct_gap_eV": 3.06, "magnetic_order_without_4f_moments": "none"}, "structure": {"cell": {"a": 4.086, "b": 15.815, "c": 10.76}, "sites": [["Cs", "4c", 0, 0.2567, 0.25], ["Er", "4a", 0, 0, 0], ["Zn", "4c", 0, 0.5379, 0.25], ["Se", "4c", 0, 0.9443, 0.25], ["Se", "8f", 0, 0.3835, 0.5576]], "relaxed_in": "HSEsol", "starting_structure": "a measured one from the Crystallography Open Database", "before_relaxation": {"space_group": "Cmcm", "cell": {"a": 4.117, "b": 15.816, "c": 10.857}, "sites": [["Cs", "4c", 0, 0.2589, 0.25], ["Er", "4a", 0, 0, 0], ["Zn", "4c", 0, 0.5405, 0.25], ["Se", "4c", 0, 0.9456, 0.25], ["Se", "8f", 0, 0.3819, 0.5566]]}}, "measured": ["Measured at 153 K: a = 4.117 Å, b = 15.816 Å and c = 10.857 Å (Mitchell et al., Inorganic Chemistry, 2002; COD 4317674). The relaxed volume is 1.6% smaller. In the measured cell, the relaxed fractional coordinates put every atom within 0.05 Å of its measured place."], "notes_on_the_results": {"notes": ["Relaxed CsErZnSe₃: space group Cmcm, 12 atoms in the primitive cell, 28.97 Å³ per atom, 5.76 g/cm³", "Neighbours: Cs has 8 Se (2 at 3.60, 4 at 3.66 and 2 at 3.87 Å). Er has 6 Se (4 at 2.82 and 2 at 2.83 Å) [ErSe₆ octahedron]. Zn has 4 Se (2 at 2.42 and 2 at 2.52 Å) [ZnSe₄ tetrahedron, angles 108 to 118°]. Se1 has 2 Zn at 2.52 Å (108° apart), 2 Er at 2.83 Å and 2 Cs at 3.60 Å. Se2 has 1 Zn at 2.42 Å, 2 Er at 2.82 Å and 3 Cs (2 at 3.66 and 1 at 3.87 Å). The shortest Er–Zn distance is 3.43 Å.", "Formation energy: −1.625 eV per atom, from bcc Cs (space group Im-3m), hcp Er (space group P6_3/mmc), hcp Zn (space group P6_3/mmc) and trigonal Se (space group P3_121).", "Magnetism: no moments. Er's 4f moment is left out, since its 4f electrons are held in the core.", "r²SCAN had relaxed the crystal to 30.02 Å³ per atom.", "Band gap (HSEsol): 2.97 eV, indirect, from Γ to the zone-boundary point k = (0, 1, 0). The least direct gap is 3.06 eV, at Γ. On this structure r²SCAN's gap is 2.62 eV, and its least direct gap is 2.69 eV. Here k is in the reciprocal axes of the conventional cell."]}, "run_times": {"this_calculation": ["The learned potential PET-OMat, first guess at the structure, which DFT may not use (12 atoms): 10 s on 4 vCPUs (AMD EPYC).", "Our DFT code, r²SCAN single point, 4 runs (12 atoms): from 13 s (20 k-points) to 40 s (48 k-points, spin-polarised) on 4 vCPUs (Intel Xeon), summing to 1.8 min.", "Our DFT code, r²SCAN relaxation (12 atoms, 48 k-points, 5 steps): 34 s on 4 vCPUs (Intel Xeon).", "Our DFT code, HSEsol relaxation (12 atoms, 20 k-points, 6 steps): 6.2 min on 16 vCPUs (Intel Xeon).", "Our DFT code, r²SCAN single point with band energies (12 atoms, 48 k-points, bands at 49 k-points): 7 s on 16 vCPUs (AMD EPYC).", "Our DFT code, r²SCAN single point with band energies (12 atoms, 48 k-points, bands at 8 k-points): 15 s on 4 vCPUs (Intel Xeon).", "Our DFT code, HSEsol single point with band energies (12 atoms, 48 k-points, bands at 1 k-point): 2.6 min on 16 vCPUs (Intel Xeon).", "Together these used 2.6 vCPU-hours."]}}